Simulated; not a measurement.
{"formula": "Ba2BiCuO6", "space_group": "I4/mmm", "property": "dielectric response", "method": {"name": "r²SCAN perturbation theory, at 0 K", "program": "dft", "known_error": "In our tests against measurements, in r²SCAN, electronic permittivities were typically 5% off (81 crystals)."}, "notes": ["HSE06, or a U, can also open a gap in a crystal that is really a metal, and an insulator's response then doesn't apply to it.", "The remaining notes are on the crystal's structure and ground state.", "The ground state's two gaps alone don't show whether spin–orbit coupling has inverted the bands."], "caution": "The crystal's structure or ground state is in some doubt; see the notes after the results.", "structure": {"cell": {"a": 5.698, "c": 8.749}, "sites": [["Ba", "4d", 0, 0.5, 0.25], ["Bi", "2a", 0, 0, 0], ["Cu", "2b", 0, 0, 0.5], ["O", "4e", 0, 0, 0.2316], ["O", "8h", 0.2666, 0.2666, 0]], "relaxed_in": "r²SCAN", "starting_structure": "a calculated one from the Alexandria database"}, "values": {"static_permittivity": null, "electronic_permittivity": null, "ionic_permittivity": null, "refractive_index": null, "principal_refractive_indices": null, "birefringence": null, "reflectance_below_the_gap": null, "electronic_polarisability_Å3_per_formula_unit": null, "static_permittivity_tensor": null, "electronic_permittivity_tensor": null, "born_charges_e": null, "infrared_active_frequencies_cm-1": null, "permittivity_that_each_adds": null, "other_optical_frequencies_cm-1": null, "highest_polar_longitudinal_frequency_cm-1": null}, "ground_state": {"method": "r²SCAN", "program": "dft", "energy_above_hull_meV_per_atom": 44, "magnetic_order": "none"}, "notes_on_the_results": {"notes": ["No permittivity is given. In r²SCAN the crystal has no gap, so it screens a steady field completely.", "The crystal has no gap in r²SCAN, and a separate run found one of 0.86 eV in HSE06. Band gap in HSE06, with spin–orbit coupling: 0.88 eV, against 0.86 eV without it. With it the least direct gap is 1.54 eV.", "The remaining notes are on the crystal's structure and ground state.", "The crystal's relaxation began in space group C2/m with 10 atoms in the primitive cell, and ended within 0.03 Å of the higher symmetry of space group I4/mmm.", "The ground state's bands, in r²SCAN, touch or overlap only slightly, and that functional can close a real gap."]}}